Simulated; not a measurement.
{"formula": "NiCrAsO6", "space_group": "P4_2nm", "property": "relaxed structure and formation energy", "method": {"name": "r²SCAN+U (U = 2.4 eV on Ni and 1 eV on Cr)", "program": "dft", "known_error": "On oxides and halides with a U in our tests, it missed measured formation enthalpies by 0.03 eV per atom and volumes by 1% on average. Its competing phases and elements may have used any of our builds. Put on one zero, their energies agreed within 0.13 meV per atom in nine of ten, but about one magnetic run in fifty ended in another state."}, "notes": ["A learned potential took the relaxation's first steps, and DFT finished it. No distortion of lower symmetry was looked for, except any that an order of spins or orbitals brings, so the crystal may be unstable against one.", "The hull is built from a list of measured and predicted phases of these elements, in the same method. Most of those were relaxed by a learned potential and then loosely by DFT, which in a few left the potential's cell as it was.", "The energies of the metals with a U, and of O₂, F₂ and Cl₂, each have a shift that is fitted to measured formation enthalpies.", "A label such as O1 counts that element's sites, in the structure's order.", "The formation energy is relative to Ni's fitted energy, Cr's fitted energy, black As (not its usual form) and O₂'s fitted energy.", "Our list of phases has no other structure of this formula, so none was compared.", "r²SCAN+U can choose the wrong magnetic order, or give one to a crystal that really has none."], "caution": "Some of these results are doubtful; see the notes after them.", "structure": {"cell": {"a": 4.389, "c": 8.723}, "sites": [["Ni", "2a", 0, 0, 0], ["Cr", "2a", 0, 0, 0.3324], ["As", "2a", 0, 0, 0.6658], ["O", "4c", 0.1875, 0.1875, 0.5032], ["O", "4c", 0.1988, 0.1988, 0.8233], ["O", "4c", 0.2074, 0.2074, 0.171]], "relaxed_in": "r²SCAN+U (U = 2.4 eV on Ni and 1 eV on Cr)", "before_relaxation": {"source": "a calculated one from the Alexandria database", "space_group": "P4_2nm", "cell": {"a": 4.484, "c": 8.865}, "sites": [["Ni", "2a", 0, 0, 0], ["Cr", "2a", 0, 0, 0.3316], ["As", "2a", 0, 0, 0.666], ["O", "4c", 0.1865, 0.1865, 0.5038], ["O", "4c", 0.1973, 0.1973, 0.8228], ["O", "4c", 0.208, 0.208, 0.1709]]}}, "values": {"formation_energy_eV_per_atom": -1.466, "energy_above_hull_meV_per_atom": 110, "band_gap_eV": 0.0, "states_at_fermi_level_per_eV_per_atom": 0.15, "unenhanced_sommerfeld_coefficient_mJ_per_K2_per_mol_of_atoms": 0.35, "density_g_per_cm3": 5.56, "volume_Å3_per_atom": 9.34, "magnetic_order": "ferromagnetic", "kind_of_order_is_decided_in_this_method": true, "net_moment_μB_per_formula_unit": 3.0, "dimensions_of_bonding": 3, "is_polar": true, "nearest_neighbours_Å": {"As–O": 1.82, "Cr–O": 1.87, "Ni–O": 1.94}, "neighbours": {"Ni": "6 O (2 at 1.94 and 4 at 1.97 Å) [NiO₆ octahedron, angles 77 to 101°]", "Cr": "6 O (2 at 1.87, 2 at 1.89 and 2 at 1.91 Å) [CrO₆ octahedron, angles 76 to 100°]", "As": "6 O (2 at 1.82, 2 at 1.84 and 2 at 1.85 Å) [AsO₆ octahedron, angles 79 to 99°]", "O1": "1 As at 1.84 Å, 1 Cr at 1.89 Å and 1 Ni at 1.94 Å", "O2": "1 As at 1.85 Å, 1 Cr at 1.87 Å and 1 Ni at 1.97 Å", "O3": "1 As at 1.82 Å, 1 Cr at 1.91 Å and 1 Ni at 1.97 Å"}, "shortest_distances_of_other_pairs_Å": {"Ni–Cr": 2.9}, "lowest_mixture_of_other_formulas": [{"formula": "NiAs2O6", "space_group": "P-31m", "share_of_atoms": 0.4, "formation_energy_eV_per_atom": -1.414, "structure_is_from": "the Materials Project"}, {"formula": "NiCrO4", "space_group": "Cmcm", "share_of_atoms": 0.4, "formation_energy_eV_per_atom": -1.564, "structure_is_from": "the Materials Project"}, {"formula": "Cr2AsO6", "space_group": "P2_1", "share_of_atoms": 0.2, "formation_energy_eV_per_atom": -1.924, "structure_is_from": "our own calculations"}], "energy_above_that_mixture_meV_per_atom": 110}, "notes_on_the_results": {"notes": ["The states at the Fermi level are averaged over about 0.1 eV. Its bands overlap so little that this average may be what gives it most of them, so they and the Sommerfeld coefficient are only rough.", "Through its 6 O, Ni shares edges with 1 Cr and 1 As, and corners with 4 Cr and 4 As. Through its 6 O, Cr shares edges with 1 Ni and 1 As, and corners with 4 Ni and 4 As. Through its 6 O, As shares edges with 1 Ni and 1 Cr, and corners with 4 Ni and 4 Cr.", "Occupations of the d shells' natural orbitals, out of 1 for each spin, with U = 1 eV on Cr and 2.4 eV on Ni: Ni, majority 0.99 × 3, 0.92, 0.88 and minority 1.00, 0.99 × 2, 0.20 × 2; Cr, majority 0.96, 0.82, 0.49, 0.42, 0.39 and minority 0.32 × 2, 0.21, 0.17, 0.10.", "The electrons with a U may settle in several states, and this is the lowest that a search found in this cell.", "Any gap is under 0.05 eV, as the valence and conduction bands touch or nearly do.", "The crystal comes out as a metal with its U, which suits insulators: a U favours moments, and an order of charges or orbitals that would open a gap can be missed."]}, "run_times": {"relaxation_and_ground_state": ["The learned potential PET-OMat, first guess at the structure, which DFT may not use (18 atoms): 10 s on 4 vCPUs (AMD EPYC).", "r²SCAN+U single point, 20 runs (18 atoms): from 20 s (100 k-points, light settings) to 65 s (100 k-points, spin-polarised, light settings) on 4 vCPUs (Intel Xeon), summing to 14 min.", "r²SCAN+U single point, 19 runs (spin-polarised): from 9 s (36 atoms, 75 k-points, light settings) to 2.0 min (36 atoms, 144 k-points) on 16 vCPUs, summing to 14 min.", "r²SCAN+U search for the lowest filling of the orbitals, 2 runs (18 atoms, 18 k-points, spin-polarised, light settings): 25 s to 2.0 min each on 4 vCPUs (Intel Xeon).", "r²SCAN+U relaxation, 8 runs (spin-polarised): from 57 s (18 atoms, 216 k-points, 8 steps) to 5.4 min (36 atoms, 144 k-points, 10 steps) on 16 vCPUs (Intel Xeon), summing to 20 min.", "r²SCAN+U single point with band energies, 4 runs (18 atoms, 512 k-points, spin-polarised): from 33 s (bands at 12 k-points) to 2.6 min (bands at 427 k-points) on 16 vCPUs (Intel Xeon), summing to 5.0 min.", "Together these used 11 vCPU-hours."]}}